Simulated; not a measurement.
{"formula": "Ba3Ce2PuO9", "space_group": "P-3m1", "property": "band gap", "method": {"name": "HSE06, without phonons or spin–orbit coupling", "program": "dft", "known_error": "We have no test on such magnets, and in our tests on four magnetic dioxides of actinides HSE06 missed the measured gap by 0.3 eV on average."}, "notes": ["The least direct gap is taken within one spin.", "Spin–orbit coupling, which is left out, splits a partly filled f shell, and may change this gap markedly.", "The remaining notes are on the crystal's structure and ground state.", "A partly filled 5f shell has several states in r²SCAN, and a calculation can end in one that is up to 0.1 eV per atom above the lowest, with another gap and another ranking of the magnetic orders.", "r²SCAN puts the filled 5f levels of plutonium too high and the empty ones too low, so the real gap may be much wider than r²SCAN's, as it was by 1.5 to 2 eV in our tests of three dioxides.", "r²SCAN can choose the wrong magnetic order, or give one to a crystal that really has none."], "caution": "The crystal's structure or ground state is in some doubt; see the notes after the results.", "structure": {"cell": {"a": 6.26, "c": 7.664}, "sites": [["Ba", "1a", 0, 0, 0], ["Ba", "2d", "1/3", "2/3", 0.3349], ["Ce", "2d", "1/3", "2/3", 0.8318], ["Pu", "1b", 0, 0, 0.5], ["O", "3e", 0.5, 0, 0], ["O", "6i", 0.1654, 0.8346, 0.6643]], "relaxed_in": "r²SCAN", "starting_structure": "a calculated one from the Alexandria database"}, "values": {"band_gap_eV": 3.0, "gap_type": "indirect", "valence_top_at": "Γ", "conduction_bottom_at": "A", "least_direct_gap_eV": 3.04, "least_direct_gap_at": "A", "band_gap_with_spin_orbit_eV": null}, "ground_state": {"method": "r²SCAN", "program": "dft", "energy_above_hull_meV_per_atom": 46, "band_gap_eV": 0.55, "band_gap_with_spin_orbit_eV": 0.66, "magnetic_order": "ferromagnetic", "kind_of_order_is_decided_in_this_method": false}, "notes_on_the_results": {"notes": ["Both edges belong to the majority spin.", "HSE06 with spin–orbit coupling isn't set up here for magnets. The change that the coupling makes in r²SCAN would leave a gap of 3.12 eV, but what it does to this partly filled shell there needn't hold in HSE06.", "The remaining notes are on the crystal's structure and ground state.", "The ground state's moments on plutonium are the spins alone, without the orbital moments that spin–orbit coupling brings. The real moments on plutonium, and their order, may be quite different, or they may vanish.", "The magnetic order is undecided, since the lowest states are too close to rank with confidence."]}, "run_times": {"this_property": ["HSE06 single point with band energies, 2 runs (15 atoms, 36 k-points, bands at 3 k-points, spin-polarised): 3.4 to 3.6 min each on 16 vCPUs (Intel Xeon).", "PBEsol+U single point, 2 runs (15 atoms, 18 k-points, spin-polarised): 29 to 30 s each on 4 vCPUs (Intel Xeon).", "PBEsol+U search for the lowest filling of the orbitals (15 atoms, 18 k-points, spin-polarised, light settings): 3.6 min on 4 vCPUs (Intel Xeon).", "Together these used 2.2 vCPU-hours."]}}